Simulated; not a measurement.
{"formula": "Mg2RhZn", "space_group": "Cmcm", "property": "surface energy and work function", "of": {"face": "(0 0 1)", "termination": "half a plane of Zn, with Mg2Rh at 1.22 Å beneath it as cut"}, "method": {"name": "r²SCAN on a slab", "program": "dft", "known_error": "In our r²SCAN tests, work functions were 0.2 eV too low on average and up to 0.7 (37 faces of 16 crystals), and five elements' mean surface energies within 21% of measurement; compounds' are untested."}, "notes": ["The surface stress is rough: in our test on one face of a metal, it went from 0.8 to 1.9 N/m with the mesh and the thickness.", "The cut leaves half of one plane on each side, and a face that ends in a whole plane can have very different values.", "The cut breaks 14.7 Mg–Mg (2.98 to 3.19 Å), 14.7 Mg–Rh (2.85 Å), 14.7 Mg–Zn (3.01 to 3.03 Å), 3.7 Rh–Zn (2.50 Å) and 3.7 Zn–Zn (2.44 Å) bonds per nm², for the two new faces together.", "The slab is bare and stoichiometric. A learned potential (PET-OMat) chose its cut and starting positions, from which r²SCAN relaxed it. A reconstruction may have been missed, and no other thickness was tried."], "caution": "Some of these results are doubtful; see the notes after them.", "structure": {"cell": {"a": 8.041, "b": 6.764, "c": 4.872}, "sites": [["Mg", "8g", 0.1827, 0.3477, 0.25], ["Rh", "4c", 0, 0.6769, 0.25], ["Zn", "4a", 0, 0, 0]], "relaxed_in": "r²SCAN", "starting_structure": "a calculated one from the Open Quantum Materials Database", "slab": {"atoms": 48, "thickness_A": 14.6, "surface_cell": {"a": 6.76, "b": 8.04, "gamma": 90.0}}}, "values": {"surface_energy_J_per_m2": 1.2, "work_function_eV": 3.71, "tensile_surface_stress_averaged_over_directions_N_per_m": 0.8, "outer_atoms_move_out_from_slab_middle_A": {"Zn": 0.78}}, "ground_state": {"method": "r²SCAN", "program": "dft", "energy_above_hull_meV_per_atom": 0, "magnetic_order": "none"}, "notes_on_the_results": {"notes": ["Relaxing moves Zn atoms by up to 2.6 Å, so the values are of a face that has rearranged, and may no longer end as it was cut.", "Another cut of this face gives 1.2 J/m², as the mean of its two sides."]}, "run_times": {"this_property": ["The learned potential PET-OMat, first guess at the structure, which DFT may not use (8 atoms): 7 s on 4 vCPUs (Intel Xeon).", "The learned potential PET-OMat, screening and relaxations of candidate slabs, 3 runs (at most 112 atoms): from 44 s (1 face) to 2.8 min (14 faces) on 16 vCPUs, summing to 5.1 min.", "r²SCAN relaxation in a fixed cell, 5 runs (cell with vacuum): from 20 s (24 atoms, 49 k-points, 4 steps) to 2.5 min (48 atoms, 32 k-points, 4 steps) on 16 vCPUs, summing to 5.0 min.", "r²SCAN single point, 10 runs: from 14 s (24 atoms, 96 k-points, cell with vacuum) to 76 s (48 atoms, 72 k-points, cell with vacuum) on 16 vCPUs, summing to 5.6 min.", "Together these used 4.2 vCPU-hours.", "These runs were for 5 cuts of its faces together."]}}